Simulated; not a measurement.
{"material": "amorphous SiO₂/largely crystalline HfO₂ with an oxide layer of La", "family": "dipole layers between amorphous silica and largely crystalline hafnia", "design": {"dopant": "La", "codopant": null, "share": 50}, "added_cations_1e14_per_cm2": {"La": 7.26}, "method": "Learned potentials made this structure. NEP89 quenched the two films, and PET-MAD relaxed them, and then, with every mass set to 25 u, melted the middle of the stack at 5000 K, held it at 3200 K for 4.5 ps, cooled it to 1400 K in 9 ps and then to 100 K, and relaxed it. r²SCAN at 500 eV (PAW, Γ point, dipole correction) then relaxed it for up to 12 steps, towards 0.12 eV/Å. Atoms tagged 0 stayed where the potentials put them, and those tagged 2 moved as one body. The undoped stacks' and crystalline oxides' values were calculated beforehand in the DFT code, with the same PAW files. A threshold shift is the vacuum step of a blank, which is the same stack with a layer of HfO₂, less this stack's.", "check_against_measurements": "This method missed its check: for six elements, differences between mean shifts were 0.32 V off, where 0.25 was allowed and predicting no change gives 0.44. That supports a large change's direction, and not its size. The other quantities are unchecked.", "limits": "There is no silicon channel, gate metal or fixed charge, and the layer was put at the interface by hand. The potentials have no explicit long-range electrostatics. PET-MAD's energies favour large dipoles more than r²SCAN's do, so it probably exaggerates differences between layers. The slab's free faces can set its gap. The melt's height is fixed by an assumed volume for each oxide, which the added thickness mostly repeats.", "note": "This is one small glass. Its step scatters from glass to glass by 0.6 to 1.2 V, depending on the layer, so only the mean of many is a prediction. A state's shares are as the DFT code divides it among the atoms, and another division would give other shares.", "zero_of_the_shifts": "The blank only adds HfO₂ to HfO₂, which should shift nothing, yet its vacuum step lies 0.26 ± 0.05 V from that of the stack with no layer, for an unknown cause. So the zero of these shifts is unsure by about that much, and those from the blank were mostly more negative than the measured ones.", "threshold_shift_of_all_cells_V": {"mean": -0.573, "standard_error": 0.06, "cells": 127, "mean_from_the_stack_with_no_layer": -0.309}, "r2SCAN": {"vacuum_step_hafnia_less_silica_eV": -1.58, "slab_gap_eV": 4.232, "highest_filled_state_shares": {"O": 0.93, "Si": 0.03, "Hf": 0.0, "La": 0.03}, "lowest_empty_state_shares": {"O": 0.51, "Si": 0.02, "Hf": 0.07, "La": 0.39}, "threshold_shift_V": 0.553, "largest_force_left_eV_per_angstrom": 0.305, "dopants": {"La": {"effective_coordination_number": 5.8, "oxygen_bond_angstrom": 2.455, "share_of_its_oxygens_on_Si": 0.41, "share_of_its_oxygens_on_Hf": 0.62}}, "Si_O_Si_bridges": 42, "oxygens_on_one_Si": 12, "O_O_bonds": 0}, "structure_from_the_learned_potentials": {"cell_angstrom": [10.5, 10.5, 29.0], "elements": "O Si O Si O O O O O O Si O Si O O O O Si O Si O O O Si O O Si O O O O Si Si Si O O Si O Si O O O O O O O Si Si Si O Si O Si Si O Si O O O O Si O Si Si O O O O O O Si O O Hf O O O O O O O Hf O O Hf O O Hf Hf Hf Hf O O O O O Hf O O O O O Hf O Hf Hf Hf O Hf O Hf Hf O O O Hf O Hf Hf O O O O Hf O O O O O O Hf O O Hf O O Hf O O Hf Hf O O O La O O O O La O La O O La O La La La O O La O O", "tags": "10001100010110110101101110011001111100011100111000100111100001000000010011211212221112221112221121211221212112211211211221221222211222112112221111111111111111111111", "positions_angstrom": [[1.517, 3.324, 9.867], [8.499, 0.38, 6.234], [6.005, 5.307, 7.826], [9.253, 5.872, 6.769], [6.313, 1.864, 11.992], [6.782, 3.473, 9.854], [2.183, 1.842, 8.015], [8.112, 10.235, 7.677], [0.698, 2.908, 6.094], [4.529, 8.029, 14.002], [9.8, 2.844, 6.941], [0.645, 7.383, 10.936], [1.038, 1.95, 9.129], [5.594, 0.103, 7.208], [2.397, 5.615, 10.511], [0.452, 1.486, 12.529], [1.512, 9.627, 7.683], [6.083, 8.421, 13.934], [10.091, 1.973, 8.278], [7.935, 7.562, 9.257], [4.247, 4.022, 9.419], [7.318, 10.379, 5.222], [6.704, 0.877, 9.641], [2.897, 4.085, 10.337], [8.382, 0.803, 13.25], [7.854, 5.862, 5.936], [1.434, 7.113, 5.92], [2.274, 9.893, 12.35], [2.974, 8.442, 9.59], [1.994, 0.681, 5.654], [9.397, 4.352, 7.308], [9.91, 8.186, 11.617], [1.048, 0.149, 11.684], [1.325, 6.104, 11.649], [9.768, 7.56, 13.126], [6.642, 7.707, 12.498], [5.011, 2.874, 6.019], [5.503, 6.865, 5.719], [4.252, 7.87, 5.726], [6.757, 8.723, 8.911], [7.274, 5.097, 12.649], [1.145, 0.736, 10.175], [9.069, 6.907, 8.032], [4.816, 9.271, 5.011], [8.821, 8.218, 10.431], [5.019, 5.799, 11.728], [7.194, 2.088, 10.594], [2.5, 8.381, 8.075], [2.096, 2.129, 6.41], [8.59, 2.023, 6.212], [6.574, 6.254, 11.717], [5.71, 4.23, 5.438], [5.738, 3.947, 8.702], [6.781, 0.959, 13.367], [8.729, 2.187, 11.115], [9.365, 1.93, 12.62], [0.788, 5.422, 15.154], [1.685, 7.072, 7.539], [0.053, 6.23, 5.801], [9.991, 10.393, 5.928], [1.025, 9.971, 6.153], [3.225, 3.497, 11.825], [6.66, 10.376, 8.389], [6.28, 5.552, 6.225], [3.852, 8.416, 7.193], [5.303, 1.534, 5.137], [3.381, 3.003, 5.985], [5.571, 2.79, 7.564], [1.128, 8.597, 5.325], [0.329, 5.002, 12.249], [5.718, 0.02, 5.584], [2.946, 6.941, 5.234], [0.051, 8.26, 16.724], [8.261, 4.109, 18.556], [6.413, 9.378, 22.17], [0.844, 8.059, 19.486], [1.161, 5.577, 20.328], [6.411, 4.131, 22.171], [6.709, 2.754, 18.037], [8.164, 3.805, 23.982], [8.163, 9.056, 23.982], [4.661, 5.245, 22.464], [4.406, 2.555, 16.69], [1.16, 0.518, 20.305], [9.776, 1.26, 19.876], [9.912, 9.379, 22.166], [1.17, 1.362, 23.929], [8.162, 10.494, 22.456], [1.221, 9.401, 17.902], [2.97, 1.592, 19.849], [9.69, 1.874, 16.608], [9.915, 1.404, 21.975], [4.664, 1.362, 23.929], [2.909, 4.132, 22.172], [2.011, 9.84, 15.963], [2.4, 3.165, 18.901], [4.664, 10.493, 22.457], [4.646, 0.061, 20.189], [1.16, 3.803, 23.989], [2.259, 6.69, 12.866], [3.06, 8.46, 18.549], [6.412, 6.655, 21.98], [2.912, 7.909, 23.561], [8.184, 5.436, 20.37], [2.912, 2.656, 23.556], [6.187, 1.484, 16.522], [9.913, 2.658, 23.557], [9.711, 5.565, 18.27], [3.012, 1.175, 15.974], [1.158, 9.056, 23.983], [1.162, 5.243, 22.464], [9.888, 6.735, 19.879], [5.831, 8.114, 18.462], [2.915, 1.409, 21.969], [3.32, 2.233, 14.296], [2.696, 6.819, 19.752], [4.658, 3.803, 23.985], [6.576, 6.771, 19.759], [4.635, 9.683, 18.298], [9.915, 4.128, 22.17], [8.155, 1.366, 23.926], [10.044, 2.714, 18.455], [1.168, 6.615, 23.933], [1.161, 10.495, 22.456], [2.824, 5.816, 18.06], [2.917, 6.659, 21.977], [2.911, 9.383, 22.174], [9.912, 6.654, 21.979], [8.164, 6.614, 23.935], [6.69, 5.416, 18.304], [6.518, 1.521, 19.848], [6.41, 1.405, 21.97], [4.664, 9.052, 23.982], [6.413, 7.906, 23.561], [4.774, 10.496, 16.351], [8.164, 0.171, 20.346], [9.913, 7.911, 23.558], [4.617, 5.947, 20.207], [8.308, 7.873, 19.356], [6.41, 2.657, 23.554], [8.164, 5.244, 22.462], [4.662, 6.612, 23.939], [4.797, 2.612, 19.993], [6.467, 0.246, 18.225], [1.395, 7.91, 14.719], [6.289, 2.013, 14.493], [2.828, 0.521, 18.114], [8.114, 0.71, 16.164], [1.09, 2.204, 15.972], [8.114, 8.94, 17.187], [10.07, 0.19, 18.042], [4.584, 4.23, 18.342], [6.096, 10.034, 13.451], [10.216, 9.753, 11.795], [1.473, 3.459, 13.704], [9.48, 3.133, 13.679], [9.127, 5.47, 14.099], [5.082, 3.772, 13.061], [3.782, 8.085, 11.639], [7.096, 8.161, 15.17], [8.176, 2.709, 20.086], [1.058, 4.513, 17.445], [7.141, 6.41, 10.165], [8.83, 3.655, 16.496]]}, "structure_after_r2SCAN": {"cell_angstrom": [10.5, 10.5, 29.0], "elements": "O Si O Si O O O O O O Si O Si O O O O Si O Si O O O Si O O Si O O O O Si Si Si O O Si O Si O O O O O O O Si Si Si O Si O Si Si O Si O O O O Si O Si Si O O O O O O Si O O Hf O O O O O O O Hf O O Hf O O Hf Hf Hf Hf O O O O O Hf O O O O O Hf O Hf Hf Hf O Hf O Hf Hf O O O Hf O Hf Hf O O O O Hf O O O O O O Hf O O Hf O O Hf O O Hf Hf O O O La O O O O La O La O O La O La La La O O La O O", "tags": "10001100010110110101101110011001111100011100111000100111100001000000010011211212221112221112221121211221212112211211211221221222211222112112221111111111111111111111", "positions_angstrom": [[1.42, 3.648, 9.518], [8.499, 0.38, 6.234], [6.005, 5.307, 7.826], [9.253, 5.872, 6.769], [6.256, 1.832, 11.831], [6.773, 3.513, 9.856], [2.183, 1.842, 8.015], [8.112, 10.235, 7.677], [0.698, 2.908, 6.094], [4.568, 8.105, 13.945], [9.8, 2.844, 6.941], [0.603, 7.748, 10.724], [1.05, 2.124, 9.093], [5.594, 0.103, 7.208], [2.297, 5.896, 10.256], [0.399, 1.674, 12.634], [1.512, 9.627, 7.683], [6.112, 8.508, 13.8], [10.091, 1.973, 8.278], [7.923, 7.613, 9.177], [4.225, 4.124, 9.362], [7.318, 10.379, 5.222], [6.804, 0.912, 9.592], [2.778, 4.351, 10.111], [8.327, 0.931, 13.245], [7.854, 5.862, 5.936], [1.434, 7.113, 5.92], [2.028, 9.966, 12.454], [3.003, 8.556, 9.567], [1.994, 0.681, 5.654], [9.397, 4.352, 7.308], [9.874, 8.551, 11.414], [0.988, 0.413, 11.696], [1.204, 6.402, 11.386], [9.8, 8.061, 12.97], [6.598, 7.853, 12.309], [5.011, 2.874, 6.019], [5.503, 6.865, 5.719], [4.252, 7.87, 5.726], [6.684, 8.721, 8.84], [7.192, 5.259, 12.585], [1.373, 1.137, 10.314], [9.069, 6.907, 8.032], [4.816, 9.271, 5.011], [8.706, 8.414, 10.326], [4.982, 5.966, 11.504], [7.241, 2.128, 10.55], [2.5, 8.381, 8.075], [2.096, 2.129, 6.41], [8.59, 2.023, 6.212], [6.548, 6.363, 11.579], [5.71, 4.23, 5.438], [5.738, 3.947, 8.702], [6.714, 1.086, 13.261], [8.722, 2.37, 11.173], [9.315, 2.095, 12.693], [0.584, 6.002, 14.886], [1.685, 7.072, 7.539], [0.053, 6.23, 5.801], [9.991, 10.393, 5.928], [1.025, 9.971, 6.153], [2.963, 3.789, 11.614], [6.66, 10.376, 8.389], [6.28, 5.552, 6.225], [3.852, 8.416, 7.193], [5.303, 1.534, 5.137], [3.381, 3.003, 5.985], [5.571, 2.79, 7.564], [1.128, 8.597, 5.325], [0.112, 5.361, 11.947], [5.718, 0.02, 5.584], [2.946, 6.941, 5.234], [-0.13, 9.021, 16.383], [8.108, 4.949, 18.169], [6.275, 10.275, 21.774], [0.701, 8.874, 19.108], [1.007, 6.4, 19.923], [6.272, 5.028, 21.775], [6.576, 3.592, 17.666], [8.025, 4.702, 23.586], [8.025, 9.953, 23.587], [4.523, 6.142, 22.068], [4.299, 3.31, 16.264], [1.023, 1.396, 19.928], [9.651, 2.104, 19.431], [9.773, 10.276, 21.77], [1.031, 2.26, 23.533], [8.023, 11.391, 22.06], [1.074, 10.192, 17.534], [2.852, 2.417, 19.475], [9.503, 2.75, 16.043], [9.777, 2.302, 21.579], [4.525, 2.26, 23.533], [2.771, 5.029, 21.776], [1.923, 10.497, 15.635], [2.289, 3.986, 18.531], [4.525, 11.39, 22.061], [4.498, 0.92, 19.855], [1.022, 4.7, 23.594], [2.166, 6.851, 12.655], [2.933, 9.279, 18.253], [6.274, 7.552, 21.584], [2.773, 8.806, 23.165], [8.04, 6.29, 19.975], [2.773, 3.553, 23.16], [6.036, 2.211, 16.256], [9.774, 3.556, 23.161], [9.549, 6.396, 17.866], [2.872, 1.824, 15.668], [1.019, 9.953, 23.588], [1.024, 6.14, 22.068], [9.751, 7.561, 19.482], [5.71, 8.918, 18.071], [2.776, 2.306, 21.573], [3.22, 2.73, 13.941], [2.564, 7.622, 19.355], [4.52, 4.7, 23.589], [6.426, 7.592, 19.364], [4.508, 10.472, 17.998], [9.777, 5.025, 21.774], [8.017, 2.263, 23.531], [9.81, 3.537, 17.956], [1.03, 7.512, 23.537], [1.022, 11.392, 22.06], [2.697, 6.652, 17.643], [2.778, 7.556, 21.581], [2.772, 10.28, 21.778], [9.773, 7.552, 21.584], [8.026, 7.512, 23.539], [6.541, 6.252, 17.908], [6.4, 2.406, 19.484], [6.272, 2.302, 21.575], [4.525, 9.95, 23.587], [6.275, 8.804, 23.165], [4.654, 11.193, 16.064], [8.049, 1.046, 19.953], [9.774, 8.808, 23.163], [4.481, 6.763, 19.817], [8.175, 8.707, 18.959], [6.272, 3.555, 23.158], [8.026, 6.142, 22.066], [4.524, 7.509, 23.543], [4.666, 3.466, 19.578], [6.305, 1.068, 17.94], [1.342, 8.444, 14.421], [6.154, 2.271, 14.202], [2.703, 1.31, 17.767], [7.991, 1.471, 15.929], [1.038, 2.937, 15.704], [8.08, 9.65, 16.817], [9.995, 0.991, 17.653], [4.461, 5.049, 17.889], [6.075, 10.147, 13.434], [10.111, 10.147, 11.399], [1.326, 4.049, 13.465], [9.396, 3.278, 13.81], [8.874, 6.078, 14.083], [4.939, 3.854, 12.739], [3.805, 8.158, 11.566], [7.247, 8.183, 14.912], [8.062, 3.583, 19.715], [0.922, 5.27, 17.15], [7.203, 6.433, 10.078], [8.59, 4.543, 16.038]]}, "run_times": ["melt and quench of 2 cells with the learned potential PET-MAD, 64 runs (164 atoms): 2,375 to 5,383 s each on 4 vCPUs (AMD EPYC, Intel Xeon).", "r²SCAN relaxation, 128 runs (164 atoms): 133 to 978 s each on 16 vCPUs (AMD EPYC, Intel Xeon).", "HSE06 single point, 4 runs (164 atoms): 462 to 799 s each on 16 vCPUs (AMD EPYC, Intel Xeon)."]}